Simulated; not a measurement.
{"formula": "La2In3Bi3", "space_group": "Pmmm", "property": "electric field gradients and quadrupole couplings", "method": {"name": "r²SCAN+rVV10", "program": "dft", "known_error": "In our tests on 74 crystals, 83 quadrupole couplings of various elements lay typically 10% from the measured ones, and within 25% four times in five, though small ones can be far off."}, "notes": ["The gradients are for atoms at rest. Vzz is the tensor's principal value of largest size. A coupling is the size of eQVzz/h, for the isotope's tabulated quadrupole moment Q (Stone, IAEA, INDC(NDS)-0833, 2021, and for Bi arXiv:2503.19488). A site's number counts its element's sites in the structure's order. The gradients are calculated with harder PAW data than usual, which can change the gradients at elements other than Bi by about a tenth.", "Spin–orbit coupling is left out, which can move the gradients at and beside In and Bi. In our tests it moved some heavy elements' by next to nothing, and Bi's in Bi₂Se₃ by over half.", "At La, In1 and In2, a coarser mesh of k-points may change the gradient by up to a quarter, or by 0.04 × 10²¹ V/m² where it is small."], "caution": "Some of these results are doubtful; see the notes after them.", "values": {"sites": {"La": {"Vzz_1e21_V_per_m2": -1.4, "asymmetry": 0.09, "isotope": "139La", "quadrupole_coupling_size_MHz": 6.96, "highest_NQR_line_MHz": 1.49}, "In1": {"Vzz_1e21_V_per_m2": -13.6, "asymmetry": 0.5, "isotope": "115In", "quadrupole_coupling_size_MHz": 254, "highest_NQR_line_MHz": 41.5}, "In2": {"Vzz_1e21_V_per_m2": 10.6, "asymmetry": 0.83, "isotope": "115In", "quadrupole_coupling_size_MHz": 198, "highest_NQR_line_MHz": 31.1}, "Bi1": {"Vzz_1e21_V_per_m2": 47.6, "asymmetry": 0.04, "Vzz_axis": "along b", "isotope": "209Bi", "quadrupole_coupling_size_MHz": 486, "highest_NQR_line_MHz": 81.0}, "Bi2": {"Vzz_1e21_V_per_m2": 64.7, "asymmetry": 0.2, "Vzz_axis": "along b", "isotope": "209Bi", "quadrupole_coupling_size_MHz": 660, "highest_NQR_line_MHz": 110}, "Bi3": {"Vzz_1e21_V_per_m2": 63.8, "asymmetry": 0.38, "Vzz_axis": "along a", "isotope": "209Bi", "quadrupole_coupling_size_MHz": 651, "highest_NQR_line_MHz": 107}}}, "structure": {"cell": {"a": 4.865, "b": 4.966, "c": 9.564}, "sites": [["La", "2q", 0, 0, 0.2538], ["In", "1e", 0, 0.5, 0], ["In", "2t", 0.5, 0.5, 0.234], ["Bi", "1b", 0.5, 0, 0], ["Bi", "1d", 0.5, 0, 0.5], ["Bi", "1g", 0, 0.5, 0.5]], "relaxed_in": "r²SCAN+rVV10", "starting_structure": "a calculated one from the Alexandria database"}, "ground_state": {"method": "r²SCAN+rVV10", "program": "dft", "energy_above_hull_meV_per_atom": 24, "magnetic_order": "none"}, "notes_on_the_results": {"notes": ["By Löwdin's projections, Bi1's p orbital along the axis of Vzz holds 0.95 electrons, and the two across it 1.13 each on average; Bi2's p orbital along the axis of Vzz holds 0.94 electrons, and the two across it 1.15 each on average; Bi3's p orbital along the axis of Vzz holds 0.93 electrons, and the two across it 1.13 each on average. These counts move charge from anions to cations, so they compare only between sites with like neighbours, and to about 0.03 electron. In our tests such counts followed large changes of a gradient, but not always those of about 10%.", "Where the asymmetry is near 1, Vzz's sign and axis say little."]}, "run_times": {"this_property": ["r²SCAN+rVV10 single point with electric field gradients, 2 runs (8 atoms, 800 eV cutoff): 40 s (800 k-points) and 81 s (1,764 k-points) on 16 vCPUs (AMD EPYC).", "r²SCAN+rVV10 single point (8 atoms, 392 k-points): 15 s on 16 vCPUs (AMD EPYC).", "Together these used 36 vCPU-minutes."]}}